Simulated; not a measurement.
{"formula": "Ca5Y3Mn3Ti5O24", "space_group": "P1", "property": "refractive index and optical absorption", "method": {"name": "r²SCAN+U by independent particles, moved to HSE06's gap, without excitons, local fields, phonons or spin–orbit coupling", "program": "dft", "known_error": "We have no test on magnets, and in our tests on 54 other crystals with direct gaps over 1.2 eV, it missed the refractive index measured below the gap by 3% on average."}, "notes": ["The onsets share the error of HSE06's gap. In our tests on 44 magnetic insulators of 3d metals, HSE06 missed the measured gap, mostly an edge of absorption, by 0.7 eV on average, and was usually too wide.", "Coordinates of k are in the reciprocal axes of the conventional cell.", "The remaining notes are on the crystal's structure and ground state.", "In our tests on oxides, the gap in r²SCAN with a U missed measured ones by 0.5 eV on average, and was about as often too wide as too narrow.", "r²SCAN+U can choose the wrong magnetic order, or give one to a crystal that really has none."], "caution": "Some of these results are doubtful; see the notes after them.", "structure": {"cell": {"a": 5.338, "b": 5.558, "c": 15.143, "alpha": 90.11, "beta": 90.16, "gamma": 90.49}, "sites": [["Ca", "1a", 0, 0, 0], ["Ca", "1a", -0.008, 0.9932, 0.4957], ["Ca", "1a", 0.472, 0.4981, 0.4964], ["Ca", "1a", 0.4905, 0.3997, 0.7446], ["Ca", "1a", 0.9737, 0.8977, 0.7438], ["Y", "1a", 0.471, 0.5107, 0.0009], ["Y", "1a", 0.5006, 0.3722, 0.2461], ["Y", "1a", 0.9655, 0.8727, 0.2466], ["Mn", "1a", 0.4761, 0.938, 0.372], ["Mn", "1a", 0.4827, 0.9428, 0.1223], ["Mn", "1a", 0.9875, 0.4383, 0.1215], ["Ti", "1a", 0.4898, 0.9593, 0.8725], ["Ti", "1a", 0.4823, 0.9516, 0.6191], ["Ti", "1a", 0.9772, 0.4537, 0.8719], ["Ti", "1a", 0.9912, 0.4386, 0.3724], ["Ti", "1a", 0.9786, 0.4494, 0.6207], ["O", "1a", 0.063, 0.4648, 0.7474], ["O", "1a", 0.0914, 0.473, 0.2461], ["O", "1a", 0.1711, 0.7448, 0.3921], ["O", "1a", 0.1897, 0.7325, 0.601], ["O", "1a", 0.1969, 0.7276, 0.8971], ["O", "1a", 0.1999, 0.7492, 0.0975], ["O", "1a", 0.275, 0.2327, 0.6009], ["O", "1a", 0.2815, 0.2615, 0.3918], ["O", "1a", 0.2855, 0.2596, 0.0987], ["O", "1a", 0.29, 0.2404, 0.8976], ["O", "1a", 0.3787, 0.971, 0.2501], ["O", "1a", 0.4033, 0.9647, 0.7476], ["O", "1a", 0.5626, 0.9176, 0.4958], ["O", "1a", 0.5778, 0.9112, 0.9943], ["O", "1a", 0.6931, 0.6528, 0.6422], ["O", "1a", 0.6917, 0.6459, 0.8513], ["O", "1a", 0.695, 0.6258, 0.1464], ["O", "1a", 0.6966, 0.6308, 0.3395], ["O", "1a", 0.7731, 0.1528, 0.6424], ["O", "1a", 0.7744, 0.1283, 0.1514], ["O", "1a", 0.7834, 0.1473, 0.8491], ["O", "1a", 0.7853, 0.1434, 0.3438], ["O", "1a", 0.8843, 0.4148, 0.9953], ["O", "1a", 0.8982, 0.4177, 0.4968]], "relaxed_in": "r²SCAN+U (U = 1.7 eV on Mn and 1.4 eV on Ti)", "starting_structure": "a calculated one from the Materials Project"}, "values": {"refractive_index_at_long_wavelengths": 2.26, "electronic_permittivity": 5.13, "refractive_index_at_589_nm": 2.68, "refractive_index_at_589_nm_by_polarisation": {"at 11° from c": 2.44, "at 41° from b": 2.5, "at 41° from a": 3.1}, "birefringence_at_long_wavelengths": 0.1, "birefringence_at_589_nm": 0.661, "abbe_number": null, "onset_of_direct_absorption_at_1_per_μm_eV": 2.06, "onset_above_band_gap_eV": 0.22, "onset_of_direct_absorption_at_10_per_μm_eV": 2.32, "direct_absorption_at_589_nm_per_μm": 7.5, "efficiency_of_an_ideal_solar_cell_0.5_μm_thick_by_direct_absorption_percent": 18.7}, "ground_state": {"method": "r²SCAN+U", "program": "dft", "energy_above_hull_meV_per_atom": 15, "magnetic_order": "ferromagnetic", "kind_of_order_is_decided_in_this_method": false}, "notes_on_the_results": {"notes": ["Every transition is moved up by 1.30 eV, which makes the least direct gap 2.06 eV, as in HSE06. The band gap in HSE06 is 1.84 eV, and without phonons nothing is absorbed between the two.", "The transition across r²SCAN+U's least direct gap, at a point near k = (0.28, 0.19, 0.12), is weak: its Kane energy 2|p|²/m is 0.30 eV, as a mean over polarisations. No transition at that point up to 3.0 eV higher has a mean Kane energy of 1 eV.", "Some polarisation reaches 1 per μm at 2.06 eV, and at 2.27 eV all of them do, a spread of 0.21 eV. The first polarisation lies at 45° from b and the last at 41° from b, 86° apart.", "Up to 9 eV, the mean ε₂, smoothed by 0.1 eV, has peaks of 2.0 at 2.3 eV and 6.0 at 6.1 eV.", "Light of 589 nm lies above the direct gap, so the index there is the real part of a complex one, which we haven't tested and which can change fast with the wavelength. The mean index doesn't rise from 656 nm to 486, where it is 2.49 and 2.44, so it has no Abbe number.", "The mean indices, the absorption, its onsets and the efficiency are from n and k averaged over the three principal polarisations, whose permittivities are the eigenvalues of the complex tensor. The electronic permittivity is the mean of those eigenvalues in the static limit, and so needn't be the mean index squared. At 589 nm the three polarisations have indices of 2.44, 2.50 and 3.10, and coefficients 4πk/λ of 0.49, 0.16 and 22 per μm. The onsets that are given for single polarisations are for linear ones, which needn't be these. Where the polarisations differ much, a real film or powder can be far from their mean, depending on its grains' size and orientation.", "Sunlight (AM1.5G) offers 18.5 mA/cm² above the band gap of 1.84 eV, of which a film 500 nm thick on a mirror, with no reflection at its front, absorbs 13.2 by direct transitions. With only the radiative loss of a perfect absorber with that gap, a film's efficiency would be 18.7%. That is as uncertain as the absorption near the edge.", "The shift exceeds the gap that it corrects, so the strength of the absorption near the edge is uncertain. Where that absorption is strong, the index is uncertain too, even at long wavelengths. In a magnet one shift for all transitions is crude, and those within an ion's own shell, which colour many such crystals, are missing.", "The remaining notes are on the crystal's structure and ground state.", "The magnetic order is undecided, since the lowest states are too close to rank with confidence."]}, "run_times": {"this_property": ["HSE06 single point with band energies (40 atoms, 16 k-points, bands at 8 k-points, spin-polarised): 3.4 min on 16 vCPUs (AMD EPYC).", "r²SCAN+U single point with independent-particle optics (40 atoms, 128 k-points, 356 bands, k·p interpolation between the k-points, spin-polarised): 11 min on 16 vCPUs (AMD EPYC).", "r²SCAN+U single point with independent-particle optics (40 atoms, 128 k-points, 1 k-point for the optics, 129 empty bands, spin-polarised): 12 min on 16 vCPUs (AMD EPYC).", "Together these used 7.1 vCPU-hours."]}}